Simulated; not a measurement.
{"formula": "ZnInGaSe2S2", "space_group": "C2", "property": "dielectric response", "method": {"name": "r²SCAN perturbation theory, at 0 K", "program": "dft", "known_error": "In our tests against measurements, in r²SCAN, electronic permittivities of main-group and closed-shell compounds were typically 4% too high (65 crystals), and static ones under 20 were 4% off (85, mostly measured at room temperature)."}, "notes": ["The indices and the reflectance, at normal incidence, hold well below the gap and above the vibrations, and the polarisability is by Clausius and Mossotti's relation. A single permittivity is a mean over directions, and the single index and the reflectance follow from the mean electronic permittivity. The principal indices are listed lowest first, and the birefringence is their spread.", "Tensors have x along a and y in the plane of a and b, and a Born tensor is that of the atom at its site's listed position, with a row for each direction of the field.", "The listed frequencies are harmonic, at Γ and transverse, with each degenerate set given once. Stability away from Γ wasn't calculated.", "The static permittivity is for a cell that keeps its shape, so it leaves out any part from a piezoelectric strain.", "The remaining notes are on the crystal's structure and ground state.", "The gap in r²SCAN is typically 20 to 30% too narrow, by our tests."], "caution": "Some of these results are doubtful; see the notes after them.", "structure": {"cell": {"a": 7.875, "b": 10.731, "c": 5.643, "beta": 134.23}, "sites": [["Zn", "2a", 0, 0, 0], ["In", "2a", 0, 0.5042, 0], ["Ga", "2b", 0, 0.7602, 0.5], ["Se", "4c", 0.2279, 0.1433, 0.4767], ["S", "4c", 0.2326, 0.8715, 0.9844]], "relaxed_in": "r²SCAN", "starting_structure": "a calculated one from the Open Quantum Materials Database"}, "values": {"static_permittivity": 9.4, "electronic_permittivity": 6.03, "ionic_permittivity": 3.37, "refractive_index": 2.46, "principal_refractive_indices": [2.438, 2.455, 2.473], "birefringence": 0.035, "reflectance_below_the_gap": 0.177, "electronic_polarisability_Å3_per_formula_unit": 25.5, "static_permittivity_tensor": [[8.92, 0, 0.11], [0, 9.54, 0], [0.11, 0, 9.74]], "electronic_permittivity_tensor": [[5.95, 0, 0.02], [0, 6.03, 0], [0.02, 0, 6.11]], "born_charges_e": [{"site": "Zn", "mean": 2.08, "tensor": [[2.12, 0, 0.27], [0, 1.9, 0], [-0.39, 0, 2.22]]}, {"site": "In", "mean": 2.87, "tensor": [[2.88, 0, -0.41], [0, 2.73, 0], [0.55, 0, 2.99]]}, {"site": "Ga", "mean": 2.62, "tensor": [[2.42, 0, 0.23], [0, 3.05, 0], [-0.22, 0, 2.38]]}, {"site": "Se", "mean": -1.73, "tensor": [[-1.37, -0.68, 0.03], [-0.58, -1.72, 0.02], [0.08, 0.04, -2.11]]}, {"site": "S", "mean": -2.05, "tensor": [[-2.34, -0.04, -0.08], [-0.05, -2.11, -0.71], [-0.05, -0.56, -1.69]]}], "infrared_active_frequencies_cm-1": [75, 84, 94, 100, 112, 129, 180, 187, 204, 210, 211, 243, 245, 255, 297, 320, 323, 336], "permittivity_that_each_adds": [0.19, 0.06, 0.3, 0.07, 0.0, 0.19, 0.05, 0.2, 0.01, 0.48, 0.53, 0.02, 0.08, 0.25, 0.44, 0.21, 0.1, 0.18], "other_optical_frequencies_cm-1": [], "highest_polar_longitudinal_frequency_cm-1": 355}, "ground_state": {"method": "r²SCAN", "program": "dft", "energy_above_hull_meV_per_atom": 18, "magnetic_order": "none"}, "notes_on_the_results": {"notes": ["The k-mesh may be coarse for the vibrations. It wasn't refined further, since a small error in their forces would change the static permittivity by under 4%.", "Of the 3.37 that the ions add to the mean permittivity, 0.53 comes from the vibration at 211 cm⁻¹ (kinetic energy 62% Se, 17% Zn and 14% In), 0.48 from that at 210 cm⁻¹ (60% Se and 35% In) and 0.44 from that at 297 cm⁻¹ (80% S and 12% In). The lowest vibration that adds 0.1 or more is at 75 cm⁻¹ (47% Se, 28% In and 16% Zn), and adds 0.19. The polar vibrations' mean frequency, weighted by what each adds and taken over inverse squares, is 155 cm⁻¹.", "The lowest optical vibration's kinetic energy is 47% Se, 28% In and 16% Zn, and the highest one's 74% S and 25% Ga."]}, "run_times": {"this_property": ["r²SCAN DFPT Γ-point phonons, permittivity and Born charges with their ground state (7 atoms, 96 k-points, further k-points of its own for the field's response): 63 s on 16 vCPUs (Intel Xeon)."]}}